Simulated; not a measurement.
{"material": "Pt(111) on PtCoO₂(01−12) (delafossite structure)", "family": "metal films on metallic oxides", "design": {"metal": "Pt(111)", "substrate": "PtCoO2(01-12)"}, "interface": "Pt(111) on PtCoO₂(01−12) (delafossite structure)", "metal_structure": "fcc", "model": "A clean film on a clean face, at 0 K. It is strained to a common cell with at least six of its atoms to a layer, and never to a smaller one or a multiple of that, even where the two lattices match, so it usually meets the face at many different sites. The work of adhesion is the work to part them, or twice the metal's surface energy if that is less. The contact angle follows from it by the Young–Dupré equation.", "method": "r²SCAN+rVV10 with PAW at 450 eV, in the DFT code. The learned potential PET-MAD searched for the face's reconstruction and the film's placing, and DFT relaxed the lowest that it found, with the ceramic's lower half held and the film's outer layers rigid. There is no dipole correction. Each material's crystal and surface energy, and an insulator's band edges, were calculated once beforehand, and aren't among this design's timed runs.", "check_against_measurements": {"summary": "No measurement of wetting was found for these crystals, so the values are unchecked. On insulating oxides and halides, the same method's changes were 0.73 J/m² off, against 0.84 for predicting none.", "properties": {}}, "known_limit": "There is no Hubbard U, and no spin unless the metal is a magnet, so the oxide's metal ions at the cut face may be poorly described.", "work_of_adhesion_J_per_m2": 2.37, "work_to_part_J_per_m2": 2.37, "work_to_part_before_sides_relax_J_per_m2": 2.67, "work_to_part_by_PET_MAD_J_per_m2": 1.81, "contact_angle_degrees": 83, "metal_surface_energy_J_per_m2": 2.1, "ceramic_surface_energy_mean_of_both_faces_J_per_m2": 1.89, "first_layer_above_highest_ceramic_atom_angstrom": 1.9, "first_layer_to_nearest_ceramic_atom": {"Pt–O": {"least_angstrom": 2.1, "mean_angstrom": 2.69}, "Pt–Co": {"least_angstrom": 2.48, "mean_angstrom": 3.09}, "Pt–Pt": {"least_angstrom": 2.61, "mean_angstrom": 3.14}}, "in_the_top_angstrom_of_a_cell_of_the_bare_face": "1 O, 1 Co and 1 Pt", "area_angstrom2": 103.6, "film_principal_strains": [0.0672, -0.0305], "angle_as_laid_between_film_shortest_in_plane_bond_and_face_shortest_repeat_degrees": 17.3, "k_mesh": [3, 2, 1], "crystals": ["PtCoO₂ is indexed in R-3m, with a = 2.811 Å, c = 17.763 Å, as DFT relaxed it. It started from the Materials Project's entry mp-19210, which PET-MAD relaxed first."], "structure_relaxed_by_PET_MAD": {"cell_angstrom": [[5.623, 6.14, 0.0], [-11.245, 6.14, 0.0], [0.0, 0.0, 27.757]], "elements": ["O", "O", "O", "O", "O", "O", "Co", "Co", "Co", "Co", "Co", "Co", "Pt", "Pt", "Pt", "Pt", "Pt", "Pt", "O", "O", "O", "O", "O", "O", "O", "O", "O", "O", "O", "O", "Co", "Co", "Co", "Co", "Co", "Co", "Pt", "Pt", "Pt", "Pt", "Pt", "Pt", "O", "O", "O", "O", "O", "O", "O", "O", "O", "O", "O", "O", "Co", "Co", "Co", "Co", "Co", "Co", "Pt", "Pt", "Pt", "Pt", "Pt", "Pt", "O", "O", "O", "O", "O", "O", "O", "O", "O", "O", "O", "O", "Co", "Co", "Co", "Co", "Co", "Co", "Pt", "Pt", "Pt", "Pt", "Pt", "Pt", "O", "O", "O", "O", "O", "O", "Pt", "Pt", "Pt", "Pt", "Pt", "Pt", "Pt", "Pt", "Pt", "Pt", "Pt", "Pt", "Pt", "Pt", "Pt", "Pt", "Pt", "Pt", "Pt", "Pt", "Pt", "Pt", "Pt", "Pt", "Pt", "Pt", "Pt", "Pt", "Pt", "Pt", "Pt", "Pt", "Pt", "Pt", "Pt", "Pt", "Pt", "Pt", "Pt", "Pt", "Pt", "Pt", "Pt", "Pt", "Pt", "Pt", "Pt", "Pt", "Pt", "Pt", "Pt", "Pt", "Pt", "Pt", "Pt", "Pt", "Pt", "Pt", "Pt", "Pt"], "positions_angstrom": [[2.811, 3.188, 5.5], [-5.624, 9.327, 5.5], [-2.812, 9.327, 5.5], [-0.001, 3.188, 5.5], [-5.624, 3.188, 5.5], [-2.812, 3.188, 5.5], [-7.029, 10.397, 6.016], [-4.218, 10.397, 6.016], [-7.029, 4.258, 6.016], [1.405, 4.258, 6.016], [-4.218, 4.258, 6.016], [-1.407, 4.258, 6.016], [-8.435, 7.451, 6.072], [-5.624, 7.451, 6.072], [-2.812, 7.451, 6.072], [-0.001, 1.312, 6.072], [-0.001, 7.451, 6.072], [2.811, 7.451, 6.072], [2.811, 5.479, 6.495], [-5.623, 11.619, 6.495], [-8.435, 5.479, 6.495], [-0.001, 5.479, 6.495], [-5.623, 5.479, 6.495], [-2.812, 5.479, 6.495], [-7.028, 9.992, 7.828], [-4.217, 9.992, 7.828], [-7.028, 3.852, 7.828], [1.406, 3.852, 7.828], [-4.217, 3.852, 7.828], [-1.406, 3.852, 7.828], [2.811, 5.004, 8.325], [-5.623, 11.143, 8.325], [-8.434, 5.004, 8.325], [0.0, 5.004, 8.325], [-5.623, 5.004, 8.325], [-2.811, 5.004, 8.325], [-7.028, 8.072, 8.358], [-4.217, 8.072, 8.358], [-1.405, 8.072, 8.358], [1.406, 1.933, 8.358], [1.406, 8.072, 8.358], [-1.405, 1.933, 8.358], [-7.028, 6.148, 8.867], [-4.217, 6.148, 8.867], [-1.406, 6.148, 8.867], [-9.84, 6.148, 8.867], [1.406, 6.148, 8.867], [4.217, 6.148, 8.867], [2.811, 4.502, 10.149], [-5.616, 10.631, 10.152], [-2.804, 10.64, 10.157], [-0.006, 4.507, 10.156], [-5.622, 4.509, 10.165], [-2.816, 4.51, 10.165], [4.222, 5.633, 10.676], [-9.831, 5.629, 10.688], [-7.031, 5.641, 10.703], [1.401, 5.647, 10.684], [-4.218, 5.648, 10.719], [-1.412, 5.649, 10.708], [-8.428, 8.706, 10.66], [-5.618, 8.701, 10.693], [-2.811, 8.708, 10.692], [-0.002, 2.568, 10.652], [-0.006, 8.714, 10.676], [-2.814, 2.571, 10.665], [-8.433, 6.781, 11.218], [-5.628, 6.777, 11.261], [-2.814, 6.79, 11.241], [0.008, 0.631, 11.191], [-0.002, 6.79, 11.218], [2.817, 6.778, 11.21], [4.236, 5.119, 12.487], [-4.216, 11.25, 12.523], [-7.07, 5.138, 12.535], [1.405, 5.137, 12.491], [-4.213, 5.142, 12.57], [-1.402, 5.136, 12.553], [-8.487, 6.294, 13.091], [-5.67, 6.274, 13.119], [-2.792, 6.294, 13.144], [0.004, 0.156, 13.02], [0.029, 6.262, 13.089], [2.835, 6.244, 13.04], [-7.05, 9.349, 12.995], [-4.237, 9.315, 13.047], [-1.392, 9.357, 13.043], [1.396, 3.206, 12.936], [-4.188, 3.19, 12.977], [-1.397, 3.17, 12.978], [-7.103, 7.431, 13.57], [-4.261, 7.382, 13.608], [-1.333, 7.43, 13.579], [-9.882, 7.448, 13.483], [1.466, 7.397, 13.536], [-1.384, 1.235, 13.498], [-4.869, 6.945, 15.615], [-3.147, 9.215, 15.554], [-5.72, 9.982, 15.37], [-8.376, 10.676, 15.266], [-11.077, 11.331, 15.429], [-2.479, 5.768, 15.574], [-1.081, 10.988, 15.439], [-3.651, 11.896, 15.535], [-6.438, 12.674, 15.495], [-9.258, 13.319, 15.57], [-0.755, 7.99, 15.587], [-7.469, 7.89, 15.605], [-10.185, 8.61, 15.561], [-7.266, 15.457, 15.588], [1.335, 9.907, 15.524], [-3.986, 5.532, 17.798], [-2.191, 7.625, 17.802], [-4.733, 8.586, 17.782], [-7.326, 9.42, 17.739], [-9.951, 10.153, 17.736], [-12.584, 10.902, 17.821], [-0.243, 9.618, 17.736], [-2.799, 10.597, 17.817], [-5.444, 11.443, 17.7], [-8.102, 12.187, 17.722], [-10.768, 12.953, 17.802], [-6.513, 6.453, 17.732], [-3.511, 13.468, 17.785], [-6.174, 14.218, 17.802], [-8.83, 14.964, 17.806], [-2.895, 4.379, 19.99], [-1.021, 6.426, 19.99], [-3.645, 7.244, 19.99], [-6.269, 8.063, 19.99], [-8.893, 8.881, 19.99], [-11.517, 9.7, 19.99], [0.853, 8.472, 19.99], [-1.77, 9.291, 19.99], [-4.394, 10.109, 19.99], [-7.018, 10.928, 19.99], [-9.642, 11.746, 19.99], [0.104, 11.337, 19.99], [-2.52, 12.156, 19.99], [-5.144, 12.974, 19.99], [-7.768, 13.793, 19.99], [-5.144, 6.835, 22.256], [-3.27, 8.881, 22.256], [-5.894, 9.7, 22.256], [-8.518, 10.519, 22.256], [-11.142, 11.337, 22.256], [-2.52, 6.016, 22.256], [-1.396, 10.928, 22.256], [-4.02, 11.746, 22.256], [-6.644, 12.565, 22.256], [-9.268, 13.384, 22.256], [-0.646, 8.063, 22.256], [-7.768, 7.654, 22.256], [-10.392, 8.472, 22.256], [-7.393, 15.43, 22.256], [1.228, 10.109, 22.256]]}, "structure_relaxed_by_DFT": {"cell_angstrom": [[5.623, 6.14, 0.0], [-11.245, 6.14, 0.0], [0.0, 0.0, 27.757]], "elements": ["O", "O", "O", "O", "O", "O", "Co", "Co", "Co", "Co", "Co", "Co", "Pt", "Pt", "Pt", "Pt", "Pt", "Pt", "O", "O", "O", "O", "O", "O", "O", "O", "O", "O", "O", "O", "Co", "Co", "Co", "Co", "Co", "Co", "Pt", "Pt", "Pt", "Pt", "Pt", "Pt", "O", "O", "O", "O", "O", "O", "O", "O", "O", "O", "O", "O", "Co", "Co", "Co", "Co", "Co", "Co", "Pt", "Pt", "Pt", "Pt", "Pt", "Pt", "O", "O", "O", "O", "O", "O", "O", "O", "O", "O", "O", "O", "Co", "Co", "Co", "Co", "Co", "Co", "Pt", "Pt", "Pt", "Pt", "Pt", "Pt", "O", "O", "O", "O", "O", "O", "Pt", "Pt", "Pt", "Pt", "Pt", "Pt", "Pt", "Pt", "Pt", "Pt", "Pt", "Pt", "Pt", "Pt", "Pt", "Pt", "Pt", "Pt", "Pt", "Pt", "Pt", "Pt", "Pt", "Pt", "Pt", "Pt", "Pt", "Pt", "Pt", "Pt", "Pt", "Pt", "Pt", "Pt", "Pt", "Pt", "Pt", "Pt", "Pt", "Pt", "Pt", "Pt", "Pt", "Pt", "Pt", "Pt", "Pt", "Pt", "Pt", "Pt", "Pt", "Pt", "Pt", "Pt", "Pt", "Pt", "Pt", "Pt", "Pt", "Pt"], "positions_angstrom": [[2.811, 3.188, 5.5], [-5.624, 9.327, 5.5], [-2.812, 9.327, 5.5], [-0.001, 3.188, 5.5], [-5.624, 3.188, 5.5], [-2.812, 3.188, 5.5], [-7.029, 10.397, 6.016], [-4.218, 10.397, 6.016], [-7.029, 4.258, 6.016], [1.405, 4.258, 6.016], [-4.218, 4.258, 6.016], [-1.407, 4.258, 6.016], [-8.435, 7.451, 6.072], [-5.624, 7.451, 6.072], [-2.812, 7.451, 6.072], [-0.001, 1.312, 6.072], [-0.001, 7.451, 6.072], [2.811, 7.451, 6.072], [2.811, 5.479, 6.495], [-5.623, 11.619, 6.495], [-8.435, 5.479, 6.495], [-0.001, 5.479, 6.495], [-5.623, 5.479, 6.495], [-2.812, 5.479, 6.495], [-7.028, 9.992, 7.828], [-4.217, 9.992, 7.828], [-7.028, 3.852, 7.828], [1.406, 3.852, 7.828], [-4.217, 3.852, 7.828], [-1.406, 3.852, 7.828], [2.811, 5.004, 8.325], [-5.623, 11.143, 8.325], [-8.434, 5.004, 8.325], [0.0, 5.004, 8.325], [-5.623, 5.004, 8.325], [-2.811, 5.004, 8.325], [-7.028, 8.072, 8.358], [-4.217, 8.072, 8.358], [-1.405, 8.072, 8.358], [1.406, 1.933, 8.358], [1.406, 8.072, 8.358], [-1.405, 1.933, 8.358], [-7.028, 6.148, 8.867], [-4.217, 6.148, 8.867], [-1.406, 6.148, 8.867], [-9.84, 6.148, 8.867], [1.406, 6.148, 8.867], [4.217, 6.148, 8.867], [2.809, 4.496, 10.15], [-5.619, 10.624, 10.153], [-2.809, 10.632, 10.159], [-0.008, 4.502, 10.159], [-5.625, 4.504, 10.168], [-2.817, 4.504, 10.167], [4.22, 5.633, 10.673], [-9.836, 5.628, 10.685], [-7.036, 5.64, 10.701], [1.4, 5.648, 10.683], [-4.22, 5.648, 10.719], [-1.412, 5.649, 10.712], [-8.429, 8.703, 10.658], [-5.622, 8.699, 10.695], [-2.814, 8.703, 10.692], [-0.004, 2.567, 10.658], [-0.009, 8.713, 10.682], [-2.815, 2.571, 10.671], [-8.44, 6.783, 11.203], [-5.633, 6.781, 11.249], [-2.817, 6.79, 11.237], [0.004, 0.634, 11.177], [-0.002, 6.793, 11.214], [2.817, 6.784, 11.2], [4.233, 5.123, 12.468], [-4.229, 11.247, 12.502], [-7.085, 5.141, 12.518], [1.407, 5.14, 12.476], [-4.224, 5.147, 12.552], [-1.403, 5.139, 12.541], [-8.504, 6.291, 13.073], [-5.691, 6.261, 13.105], [-2.796, 6.292, 13.14], [-0.002, 0.152, 13.012], [0.034, 6.257, 13.087], [2.835, 6.241, 13.032], [-7.062, 9.348, 12.961], [-4.25, 9.306, 13.013], [-1.398, 9.354, 13.02], [1.387, 3.205, 12.906], [-4.192, 3.194, 12.966], [-1.404, 3.166, 12.971], [-7.121, 7.438, 13.538], [-4.28, 7.382, 13.584], [-1.329, 7.437, 13.565], [-9.892, 7.454, 13.458], [1.473, 7.404, 13.514], [-1.382, 1.234, 13.49], [-4.822, 7.076, 15.59], [-3.054, 9.269, 15.476], [-5.7, 9.896, 15.364], [-8.36, 10.684, 15.243], [-11.066, 11.345, 15.404], [-2.491, 5.765, 15.545], [-1.01, 11.117, 15.413], [-3.656, 11.885, 15.487], [-6.381, 12.613, 15.464], [-9.229, 13.33, 15.536], [-0.736, 7.955, 15.559], [-7.503, 7.849, 15.579], [-10.175, 8.607, 15.541], [-7.246, 15.448, 15.581], [1.338, 9.898, 15.515], [-3.991, 5.53, 17.754], [-2.192, 7.625, 17.745], [-4.696, 8.624, 17.734], [-7.318, 9.415, 17.698], [-9.942, 10.161, 17.69], [-12.569, 10.912, 17.776], [-0.24, 9.612, 17.686], [-2.754, 10.608, 17.757], [-5.423, 11.426, 17.664], [-8.094, 12.181, 17.677], [-10.762, 12.959, 17.759], [-6.493, 6.484, 17.715], [-3.512, 13.457, 17.74], [-6.169, 14.206, 17.748], [-8.82, 14.968, 17.756], [-2.905, 4.376, 19.925], [-1.031, 6.422, 19.925], [-3.655, 7.241, 19.925], [-6.279, 8.059, 19.925], [-8.903, 8.878, 19.925], [-11.527, 9.697, 19.925], [0.843, 8.469, 19.925], [-1.781, 9.287, 19.925], [-4.405, 10.106, 19.925], [-7.029, 10.924, 19.925], [-9.652, 11.743, 19.925], [0.094, 11.334, 19.925], [-2.53, 12.152, 19.925], [-5.154, 12.971, 19.925], [-7.778, 13.79, 19.925], [-5.154, 6.832, 22.192], [-3.28, 8.878, 22.192], [-5.904, 9.697, 22.192], [-8.528, 10.515, 22.192], [-11.152, 11.334, 22.192], [-2.53, 6.013, 22.192], [-1.406, 10.924, 22.192], [-4.03, 11.743, 22.192], [-6.654, 12.562, 22.192], [-9.278, 13.38, 22.192], [-0.656, 8.059, 22.192], [-7.778, 7.65, 22.192], [-10.402, 8.469, 22.192], [-7.404, 15.427, 22.192], [1.218, 10.106, 22.192]]}, "run_times": ["search of a film's placings with PET-MAD (156 atoms): 107 s on 16 vCPUs (AMD EPYC).", "r²SCAN+rVV10 relaxation of a slab, 5 runs (60 to 156 atoms): 60 to 450 s each on 16 vCPUs (AMD EPYC)."]}